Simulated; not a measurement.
{"formula": "Mg3RuZn8", "space_group": "P3m1", "property": "electric field gradients and quadrupole couplings", "method": {"name": "r²SCAN", "program": "dft", "known_error": "In our tests on 74 crystals, 83 quadrupole couplings of various elements lay typically 10% from the measured ones, and within 25% four times in five, though small ones can be far off."}, "notes": ["The gradients are for atoms at rest. Vzz is the tensor's principal value of largest size. A coupling is the size of eQVzz/h, for the isotope's tabulated quadrupole moment Q (Stone, IAEA, INDC(NDS)-0833, 2021). A site's number counts its element's sites in the structure's order."], "caution": "Some of these results are doubtful; see the notes after them.", "structure": {"cell": {"a": 5.053, "c": 8.117}, "sites": [["Mg", "1a", 0, 0, 0], ["Mg", "1a", 0, 0, 0.3897], ["Mg", "1b", "1/3", "2/3", 0.5384], ["Ru", "1b", "1/3", "2/3", 0.8979], ["Zn", "1c", "2/3", "1/3", 0.4444], ["Zn", "1c", "2/3", "1/3", 0.9485], ["Zn", "3d", 0.4946, 0.5054, 0.1929], ["Zn", "3d", 0.8366, 0.1634, 0.7071]], "relaxed_in": "r²SCAN", "starting_structure": "a calculated one from the Alexandria database"}, "values": {"sites": {"Mg1": {"Vzz_1e21_V_per_m2": 0.75, "asymmetry": 0.0, "isotope": "25Mg", "quadrupole_coupling_size_MHz": 3.62, "highest_NQR_line_MHz": 1.08}, "Mg2": {"Vzz_1e21_V_per_m2": -0.09, "asymmetry": 0.0, "isotope": "25Mg", "quadrupole_coupling_size_MHz": 0.44, "highest_NQR_line_MHz": 0.132}, "Mg3": {"Vzz_1e21_V_per_m2": -0.69, "asymmetry": 0.0, "isotope": "25Mg", "quadrupole_coupling_size_MHz": 3.31, "highest_NQR_line_MHz": 0.993}, "Ru": {"Vzz_1e21_V_per_m2": 2.43, "asymmetry": 0.0, "isotope": "101Ru", "quadrupole_coupling_size_MHz": 27.0, "highest_NQR_line_MHz": 8.11}, "Zn1": {"Vzz_1e21_V_per_m2": -2.34, "asymmetry": 0.0, "Vzz_axis": "along c", "isotope": "67Zn", "quadrupole_coupling_size_MHz": 6.91, "highest_NQR_line_MHz": 2.07}, "Zn2": {"Vzz_1e21_V_per_m2": 0.64, "asymmetry": 0.0, "Vzz_axis": "along c", "isotope": "67Zn", "quadrupole_coupling_size_MHz": 1.9, "highest_NQR_line_MHz": 0.57}, "Zn3": {"Vzz_1e21_V_per_m2": -3.48, "asymmetry": 0.83, "Vzz_axis": "at 48° to its shortest bond (to Zn)", "isotope": "67Zn", "quadrupole_coupling_size_MHz": 10.3, "highest_NQR_line_MHz": 2.79}, "Zn4": {"Vzz_1e21_V_per_m2": 1.81, "asymmetry": 0.55, "Vzz_axis": "at 56° to its shortest bond (to Zn)", "isotope": "67Zn", "quadrupole_coupling_size_MHz": 5.34, "highest_NQR_line_MHz": 1.52}}}, "ground_state": {"method": "r²SCAN", "program": "dft", "energy_above_hull_meV_per_atom": 30, "magnetic_order": "none"}, "notes_on_the_results": {"notes": ["At Zn2, a coarser mesh of k-points changes the gradient by 15%.", "At Mg1, Mg2, Mg3 and Ru, a coarser mesh of k-points may change the gradient by up to a quarter, or by 0.04 × 10²¹ V/m² where it is small.", "Where the asymmetry is near 1, Vzz's sign and axis say little."]}, "run_times": {"this_property": ["r²SCAN single point with electric field gradients (12 atoms, 1,352 k-points): 21 s on 16 vCPUs (AMD EPYC).", "r²SCAN single point with electric field gradients (12 atoms, 600 k-points): 35 s on 4 vCPUs (AMD EPYC).", "Together these used 7.9 vCPU-minutes."]}}